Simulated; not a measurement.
{"formula": "MnAuGa", "space_group": "Immm", "property": "orbital make-up of the electronic states", "method": {"name": "r²SCAN, with Löwdin's projections of the states", "program": "our DFT code", "known_error": "In our tests on 61 crystals, our DFT code and VASP agreed within 0.05 eV on a centre and 1 point on a share nine times in ten, but another choice of orbitals often changes a share by 10 to 60% of itself, and typically moves a centre by 0.1 eV, or by 0.3 for an early metal's d and 0.7 for a metal's p."}, "notes": ["Our DFT code projects the states on free atoms' orbitals, made orthogonal by Löwdin's method, and our own script averages over energy, so counts and shares are approximate.", "A shell's centre is the mean energy of the middle 80% of its filled states, over all its element's atoms, and its marks are the means around their 10% and 90% points. Its count includes its share of the bonds, so a formally empty shell has one too.", "Energies are from the Fermi level, and states are counted down to −12 eV, or −17 for Ga 4s and Ga 4p. A shell may have gaps between its marks, so its centre is a mean and needn't be a level. Weight in a distant band can pull a mark far out, and the centre too.", "Densities of states are of both spins, and are converged to about 5%, except beside narrow peaks and in dips. Those at the Fermi level are averaged over about 0.1 eV, so beside a steep edge they take in its tail.", "The rest of the states lies in shells that aren't named, such as most elements' outer s, or in no orbital, as between the atoms. Most metals' empty p shells aren't projected on, so their neighbours' counts and shares take in part of that weight.", "These states are calculated without spin–orbit coupling, which would split Au 5d.", "The remaining notes are on the crystal's structure and ground state.", "r²SCAN can give a metal moments that are too large, or that the real one lacks, and can choose the wrong order.", "r²SCAN's large moments on Mn made several metals' volumes over 5% too large in our tests."], "caution": "The crystal's structure or ground state is in some doubt; see the notes after the results.", "structure": {"cell": {"a": 4.407, "b": 5.726, "c": 7.738}, "sites": [["Mn", "4g", 0, 0.251, 0], ["Au", "4i", 0, 0, 0.3235], ["Ga", "4j", 0.5, 0, 0.1635]], "relaxed_in": "r²SCAN", "starting_structure": "a calculated one from the Alexandria database"}, "values": {"filled_shells": {"Mn 3d": {"electrons_per_atom": 5.5, "centre_eV": -3.48, "lower_mark_eV": -5.3, "upper_mark_eV": -1.7}, "Au 5d": {"electrons_per_atom": 9.6, "centre_eV": -5.54, "lower_mark_eV": -6.9, "upper_mark_eV": -3.7}, "Ga 4s": {"electrons_per_atom": 1.3, "centre_eV": -7.19, "lower_mark_eV": -10.1, "upper_mark_eV": -1.9}, "Ga 4p": {"electrons_per_atom": 2.7, "centre_eV": -4.07, "lower_mark_eV": -8.0, "upper_mark_eV": -0.8}}, "states_at_the_fermi_level_per_eV_per_atom": 0.25, "mean_states_per_eV_per_atom_in_ranges_from_the_fermi_level": {"−1.5 to 0 eV": 0.34, "−0.3 to 0 eV": 0.29, "0 to 0.3 eV": 0.31, "0 to 1.5 eV": 0.54}, "shares_at_the_fermi_level_percent": {"Mn 3d": 38, "Ga 4p": 30, "Au 5d": 7, "Ga 4s": 7, "the rest": 19}, "states_at_the_fermi_level_per_eV_per_atom_of_its_element": {"Mn 3d": 0.28, "Au 5d": 0.056, "Ga 4s": 0.049, "Ga 4p": 0.22}}, "ground_state": {"method": "r²SCAN", "program": "our DFT code", "energy_above_hull_meV_per_atom": 40, "magnetic_order": "antiferromagnetic"}, "notes_on_the_results": {"notes": ["Within 1.5 eV of the Fermi level the density of states, per eV and atom and averaged over about 0.1 eV, is highest (0.88) at +1.45 eV. Within 1.5 eV of the Fermi level it is lowest (0.25) at the Fermi level.", "The remaining notes are on the crystal's structure and ground state.", "In its magnetic order, a distortion strains the crystal by up to 0.4%, which is averaged out in the structure that is given."]}, "run_times": {"this_property": ["Our DFT code, r²SCAN single point with density of states (12 atoms, 8×8×8 k-mesh, 14×14×14 k-mesh for the density of states, spin-polarised): 4.0 min on 16 vCPUs (Intel Xeon)."]}}